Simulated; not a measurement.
{"formula": "KLiTmF5", "space_group": "P2_1/c", "property": "phonon spectrum", "method": {"name": "harmonic phonons by finite displacements in r²SCAN", "program": "Our DFT code for the forces and phonopy 4.13 for the interpolation, with our own scripts for the force constants and sums", "known_error": "In our tests of r²SCAN on insulators without moments, the highest optical frequency at Γ, without any longitudinal shift, was typically 1.3% from the measured one (91 crystals) and the entropy at 298 K 1.2% (62), with nine in ten within about 6 and 4%, but one soft polar mode was 30% too low."}, "notes": ["The force constants are from frozen waves at 8 distinct wavevectors, on a superlattice that is at least 12 Å across.", "The LO–TO splitting is from Born charges and ε∞ found by perturbation theory in our DFT code with r²SCAN.", "The sums over the modes are given whether or not the crystal survives to each temperature, and leave out anharmonicity and thermal expansion.", "The sums also lack the part of the 4f electrons that are held in the core.", "An instability between the calculated wavevectors could be missed, as could a weak one to a uniform strain.", "The Debye temperature is that of a Debye spectrum with the same mean frequency, and can lie far from the usual one, which rests on the sound waves.", "The dispersion's lines are in the reciprocal axes of the conventional cell, and run from Γ up to the wave that doubles the primitive cell. A point with * is interpolated, which is least sure for the lowest branches, and can make a real mode imaginary. At ζ = 0 the longitudinal modes have their shift for that direction. Only the lowest and the highest modes are listed, and … stands for the rest.", "Wavevectors q are in the reciprocal axes of the conventional cell.", "Our tests of these vibrations against measurement had no crystal with a partly filled 4f shell in the core.", "The remaining notes are on the crystal's structure and ground state.", "Tm is calculated as trivalent, with its 4f electrons held in the core, so their moment and levels are left out. Its PAW file is pslibrary's, regenerated with an added f projector that was set by agreement with VASP.", "Tm's empty 4f level may really lie below the conduction band, and narrow the gap.", "The gap in r²SCAN is usually too narrow, unless a real 4f level lies inside it."], "structure": {"cell": {"a": 6.343, "b": 11.642, "c": 6.183, "beta": 113.72}, "sites": [["K", "4e", 0.0541, 0.1509, 0.0408], ["Li", "4e", 0.4395, 0.7462, 0.5393], ["Tm", "4e", 0.3177, 0.5023, 0.1804], ["F", "4e", 0.0448, 0.5098, 0.8272], ["F", "4e", 0.2744, 0.6928, 0.2225], ["F", "4e", 0.2912, 0.1733, 0.7783], ["F", "4e", 0.3349, 0.5298, 0.5488], ["F", "4e", 0.4644, 0.1041, 0.4652]], "relaxed_in": "r²SCAN", "starting_structure": "a calculated one from the Materials Project"}, "values": {"has_imaginary_modes": false, "highest_frequency_cm-1": 583, "optical_frequencies_at_gamma_cm-1": [47, 55, 81, 86, 97, 102, 107, 112, 115, 121, 123, 123, 126, 128, 130, 136, 142, 150, 150, 153, 156, 157, 160, 161, 162, 166, 168, 169, 174, 175, 178, 183, 192, 193, 199, 199, 204, 209, 214, 215, 219, 219, 235, 236, 255, 263, 269, 270, 273, 278, 278, 284, 287, 289, 291, 301, 304, 304, 312, 314, 317, 333, 338, 342, 346, 347, 351, 351, 357, 361, 363, 371, 371, 376, 387, 387, 405, 413, 418, 420, 448, 453, 458, 460, 462, 475, 492, 493, 493, 513, 516, 526, 583], "frequencies_at_zone_boundary_cm-1": {"q = (0, 1/2, 0)": [32, 32, 34, 34, 58, 58, 92, 92, 104, 104, 117, 117, 124, 124, 125, 125, 130, 130, 139, 139, 150, 150, 151, 151, 155, 155, 162, 162, 168, 168, 174, 174, 181, 181, 186, 186, 196, 196, 206, 206, 210, 210, 215, 215, 235, 235, 247, 247, 259, 259, 277, 277, 284, 284, 289, 289, 293, 293, 305, 305, 312, 312, 315, 315, 338, 338, 344, 344, 352, 352, 361, 361, 362, 362, 370, 370, 385, 385, 398, 398, 419, 419, 431, 431, 459, 459, 464, 464, 481, 481, 499, 499, 522, 522, 581, 581], "q = (1/2, 1/2, 0)": [55, 55, 68, 68, 76, 76, 100, 100, 113, 113, 118, 118, 121, 121, 122, 122, 131, 131, 135, 135, 146, 146, 150, 150, 156, 156, 159, 159, 166, 166, 173, 173, 179, 179, 187, 187, 193, 193, 206, 206, 208, 208, 220, 220, 234, 234, 243, 243, 255, 255, 277, 277, 279, 279, 285, 285, 299, 299, 302, 302, 309, 309, 321, 321, 327, 327, 345, 345, 351, 351, 363, 363, 366, 366, 385, 385, 405, 405, 409, 409, 426, 426, 431, 431, 440, 440, 454, 454, 479, 479, 499, 499, 539, 539, 557, 557], "q = (1/2, 0, 0)": [56, 56, 65, 67, 76, 78, 98, 106, 109, 113, 115, 116, 118, 118, 122, 123, 128, 130, 138, 139, 143, 143, 147, 149, 160, 161, 162, 164, 166, 173, 174, 177, 178, 179, 183, 187, 189, 194, 203, 206, 206, 208, 210, 224, 230, 240, 241, 243, 266, 269, 272, 273, 278, 280, 280, 282, 292, 298, 301, 303, 307, 314, 322, 324, 324, 331, 342, 349, 350, 355, 357, 365, 367, 369, 373, 392, 403, 405, 409, 410, 417, 417, 433, 443, 450, 451, 452, 452, 470, 491, 492, 496, 515, 537, 559, 573], "q = (0, 0, 1/2)": [58, 58, 67, 67, 70, 70, 101, 101, 108, 108, 114, 114, 116, 116, 122, 122, 125, 125, 131, 131, 142, 142, 143, 143, 156, 156, 164, 164, 174, 174, 178, 178, 186, 186, 197, 197, 204, 204, 211, 211, 214, 214, 218, 218, 236, 236, 249, 249, 254, 254, 263, 263, 268, 268, 278, 278, 290, 290, 298, 298, 304, 304, 329, 329, 343, 343, 344, 344, 360, 360, 364, 364, 372, 372, 378, 378, 412, 412, 415, 415, 425, 425, 429, 429, 435, 435, 471, 471, 479, 479, 504, 504, 522, 522, 545, 545], "q = (1/2, 0, 1/2)": [62, 62, 73, 73, 77, 77, 87, 87, 91, 91, 106, 106, 111, 111, 117, 117, 123, 123, 141, 141, 149, 149, 151, 151, 154, 154, 165, 165, 171, 171, 181, 181, 190, 190, 192, 192, 198, 198, 205, 205, 212, 212, 227, 227, 228, 228, 235, 235, 248, 248, 267, 267, 273, 273, 283, 283, 292, 292, 303, 303, 320, 320, 329, 329, 334, 334, 345, 345, 347, 347, 357, 357, 361, 361, 384, 384, 399, 399, 415, 415, 431, 431, 441, 441, 446, 446, 475, 475, 479, 479, 496, 496, 513, 513, 541, 541], "q = (0, 1/2, 1/2)": [63, 63, 63, 63, 71, 71, 101, 101, 110, 110, 110, 110, 115, 115, 119, 119, 131, 131, 135, 135, 143, 143, 143, 143, 160, 160, 160, 160, 166, 166, 177, 177, 194, 194, 194, 194, 203, 203, 210, 210, 217, 217, 218, 218, 235, 235, 246, 246, 254, 254, 264, 264, 267, 267, 282, 282, 287, 287, 298, 298, 305, 305, 329, 329, 341, 341, 342, 342, 359, 359, 362, 362, 374, 374, 384, 384, 407, 407, 421, 421, 426, 426, 428, 428, 442, 442, 444, 444, 501, 501, 501, 501, 521, 521, 543, 543], "q = (1/2, 1/2, 1/2)": [67, 67, 75, 75, 76, 76, 87, 87, 96, 96, 97, 97, 108, 108, 113, 113, 127, 127, 138, 138, 153, 153, 153, 153, 157, 157, 163, 163, 171, 171, 178, 178, 186, 186, 195, 195, 200, 200, 204, 204, 217, 217, 222, 222, 230, 230, 232, 232, 248, 248, 264, 264, 277, 277, 282, 282, 294, 294, 302, 302, 322, 322, 328, 328, 332, 332, 344, 344, 346, 346, 357, 357, 358, 358, 395, 395, 400, 400, 413, 413, 425, 425, 442, 442, 453, 453, 455, 455, 487, 487, 499, 499, 522, 522, 534, 534]}, "dispersion_cm-1": {"(ζ, 0, 0)": {"ζ = 0": [0, 0, 0, 47, 55, 81, 86, 97, 102, 107, 112, 115, 121, 123, 124, 126, 128, "…", 493, 513, 516, 574, 583], "ζ = 1/4*": [33, 36, 59, 66, 72, 82, 86, 96, 99, 107, 114, 115, 118, 119, 124, "…", 495, 515, 527, 571, 574], "ζ = 1/2": [56, 56, 65, 67, 76, 78, 98, 106, 109, 113, 115, 116, 118, 118, 122, "…", 496, 515, 537, 559, 573]}, "(0, ζ, 0)": {"ζ = 0": [0, 0, 0, 47, 55, 81, 86, 97, 102, 109, 112, 115, 121, 123, 123, 126, 128, "…", 506, 513, 526, 577, 583], "ζ = 1/4*": [17, 17, 30, 43, 48, 78, 86, 96, 102, 108, 112, 117, 122, 123, 125, "…", 504, 517, 525, 578, 583], "ζ = 1/2": [32, 32, 34, 34, 58, 58, 92, 92, 104, 104, 117, 117, 124, 124, 125, 125, 130, 130, 139, 139, 150, 150, 151, 151, 155, 155, 162, 162, 168, 168, "…", 464, 464, 481, 481, 499, 499, 522, 522, 581, 581]}, "(0, 0, ζ)": {"ζ = 0": [0, 0, 0, 47, 55, 81, 86, 97, 102, 107, 112, 115, 121, 123, 124, 126, 128, "…", 493, 513, 516, 553, 583], "ζ = 1/4*": [35, 40, 59, 65, 70, 77, 82, 90, 104, 112, 113, 114, 114, 121, 123, "…", 502, 517, 518, 548, 567], "ζ = 1/2": [58, 58, 67, 67, 70, 70, 101, 101, 108, 108, 114, 114, 116, 116, 122, 122, 125, 125, 131, 131, 142, 142, 143, 143, 156, 156, 164, 164, 174, 174, "…", 471, 471, 479, 479, 504, 504, 522, 522, 545, 545]}}, "density_of_states": {"bin_width_cm-1": 40, "percent_of_modes": [0, 5, 9, 12, 12, 9, 7, 9, 9, 6, 7, 5, 4, 3, 1]}, "mean_frequency_cm-1": 265, "mean_frequency_by_element_cm-1": {"K": 148, "Li": 418, "Tm": 145, "F": 282}, "debye_temperature_of_the_mean_frequency_K": 509, "widest_gap_cm-1": 0, "zero_point_energy_meV_per_atom": 49.3, "vibrational_free_energy_meV_per_atom": {"50 K": 49, "100 K": 47, "200 K": 35, "298 K": 14, "600 K": -90, "1000 K": -286}, "vibrational_entropy_J_per_K_mol_atoms": {"50 K": 1.8, "100 K": 6.6, "200 K": 16.6, "298 K": 24.5, "600 K": 40.5, "1000 K": 52.9}, "isochoric_heat_capacity_J_per_K_mol_atoms": {"50 K": 3.9, "100 K": 10.4, "200 K": 18.2, "298 K": 21.3, "600 K": 23.9, "1000 K": 24.6}, "isochoric_specific_heat_at_298_K_J_per_g_K": 0.551, "mean_on_site_force_constant_N_per_m": {"K": 57, "Li": 77, "Tm": 293, "F": 104}, "rms_displacement_along_one_axis_at_298_K_Å": {"K": 0.114, "Li": 0.12, "Tm": 0.076, "F": 0.11}, "rms_displacement_along_one_axis_at_0_K_Å": {"K": 0.057, "Li": 0.083, "Tm": 0.031, "F": 0.063}, "rms_displacement_by_axis_at_298_K_Å": {"K": {"a": 0.112, "b": 0.112, "c": 0.114}, "Li": {"a": 0.122, "b": 0.119, "c": 0.124}, "Tm": {"a": 0.075, "b": 0.081, "c": 0.075}, "F": {"a": 0.104, "b": 0.117, "c": 0.105}}}, "ground_state": {"method": "r²SCAN", "program": "our DFT code", "energy_above_hull_meV_per_atom": 0, "magnetic_order_without_4f_moments": "none"}, "notes_on_the_results": {"notes": ["The optical frequencies at Γ are without the shift of the longitudinal modes, which takes none above the highest.", "The zone's boundary is listed only where a wave doubles the cell. The softest mode there has 59% of its kinetic energy on Tm, 29% on F and 11% on K, and moves the atoms mostly along a.", "The spectrum has no gap wider than 6 cm⁻¹."]}, "run_times": {"this_property": ["Our DFT code, r²SCAN single point (32 atoms, 32 k-points): 32 s on 4 vCPUs (AMD EPYC).", "Our DFT code, r²SCAN single point, 216 runs: from 9 s (32 atoms, 32 k-points) to 44 s (64 atoms, 16 k-points) on 16 vCPUs (AMD EPYC), summing to 79 min.", "Our DFT code, r²SCAN DFPT permittivity and Born charges with their ground state (32 atoms, 24 k-points): 2.5 min on 16 vCPUs (AMD EPYC).", "phonopy, phonon spectrum and thermal properties from given force constants (32 atoms): 9 s on 4 vCPUs (AMD EPYC).", "phonopy, phonon density of states from given force constants (32 atoms): 3 s on 4 vCPUs (AMD EPYC).", "phonopy, phonon dispersion from given force constants (32 atoms): 2 s on 4 vCPUs (AMD EPYC).", "Together these used 22 vCPU-hours."]}}